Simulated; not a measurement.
{"step": "Rh(acac)3* + O* → Rh(CH3C(O)CHC(CH2)O)(acac)2* + OH*", "abbreviations": {"acac": "acetylacetonate, C5H7O2"}, "face": "Rh(211)", "about": "Part of a network of reactions for the thermal atomic layer deposition of Rh on itself. The slab was cut from the crystal at rev-vdW-DF2's lattice (a = 3.811 Å), and is 8.4 Å thick, with its lowest 50% of atoms held. It has (111) terraces three atoms wide, between (100) steps. In rev-vdW-DF2's tests of this slab with Cl, CO and an adatom, a finer k-mesh than the energies' moved an energy of adsorption by up to 0.02 eV (1.3%), a wider cell (where the site was the same) by 0.006 eV (0.4%), and more held layers by 0.03 eV (1.7%), where the percentages are of those energies' mean size. The clean slab has no moment in rev-vdW-DF2, but r²SCAN+rVV10 has a magnetic state that is 2 meV an atom lower, which isn't used.", "method": "Plane-wave PAW DFT in our DFT code. rev-vdW-DF2 made the structures and vibrations, from starts that learned potentials proposed, and r²SCAN+rVV10, optB88-vdW and RPBE are single points on those structures. optB88-vdW is close kin to rev-vdW-DF2, so their agreement shows little, and RPBE has no dispersion, so it binds large fragments too weakly. A star marks what is adsorbed. Each fragment is alone in its cell on a clean face, where a film that grows is crowded and rough. Energies are electronic, with no zero-point energy unless they say so. The slab is Rh120, with its lowest 60 atoms held, in a cell of 1.78 nm² by 30 Å, with a dipole correction. Its k-mesh is 2×2 shifted for structures and 2×2 shifted for energies, which are extrapolated from a Gaussian smearing of 0.2 eV. Each energy had a search for lower electronic states. rev-vdW-DF2's also tested for a magnet, and the other methods have spin only where it found one. Wavenumbers are with the slab held still, so by the reduced mass the stretch of a bond to one of its atoms is too low, by up to about half where that atom is much the lighter. Reactants and products are each at their lowest found, and apart, from runs that aren't among those timed here. For a metal complex that any cycle doses, a whole silane, H2, O2, O3 and N2O, that is only among the forms in which it lands from the gas. Atoms count as bonded within 1.22 times the sum of their covalent radii plus 0.1 Å, and hollows of different stacking aren't told apart.", "search": "The learned potential PET-MAD began 18 scans and 40 guesses with the bonds half made, and refined the lowest, which it also tried at 24 other places. Another learned potential climbed from 32 copies of the lowest tops. DFT tried 3 of the lowest paths, and a lower one may exist. Moves between sites and conformers are taken to be faster than the step. One calculator jumped between all these structures, which is the likely cause of any warning on its trajectory's energy.", "known_errors": ["Against 15 barriers of small molecules on Ru, Rh, Ir and NiAl, derived from measurements (three are those of functionals that match molecular beams, one of them RPBE), the mean absolute error was 0.41 eV (46% of the mean size) in rev-vdW-DF2, 0.50 (55%) in r²SCAN+rVV10, 0.35 (39%) in optB88-vdW and 0.16 (18%) in RPBE. On average rev-vdW-DF2 put the 7 from the gas 0.56 eV (77%) too low, the 5 splittings on the surface 0.29 eV (31%) too low and the 3 recombinations 0.28 eV (22%) too high. In rev-vdW-DF2, 29 differences between them of over 0.2 eV (0.87 on average) were 58% off, and 86% had the right sign. So rev-vdW-DF2 missed our pass mark (0.2 eV and 25%, with differences under 50% off and 85% right in sign). RPBE met it. Trends between faces are barely tested. No measured case had a halogen, a precursor or a large ligand, or was on Mo or a silicide.", "In all 26 whole reactions that were checked against tabulated enthalpies (of metal halides, carbonyls and RuO₄), all four methods put the way from the gaseous precursor to the film too far uphill, by a mean 1.6 to 1.9 eV a molecule (47% to 57% of the mean size). Their spread doesn't show this error, and how it's shared among the steps is unknown.", "A random 162 steps were searched again on PET-MAD alone, about three times as hard and from another seed. In rev-vdW-DF2 its top was over 0.1 eV lower (about 14% of a typical barrier) in 24, and that much higher in 11. Only 10 of the lower ones were converged saddles that lead to the products, and those were at most 0.5 eV lower.", "As a test of the program alone, VASP made r²SCAN+rVV10 single points on the same structures for 1099 steps of smaller fragments without spin. Its barriers differed from our DFT code's by a mean 0.004 eV (0.6% of their mean size), and by at most 0.03."], "outcome": "The top is a saddle that was converged on DFT's forces, with a negative curvature along its mode. DFT relaxations from its two sides gave the structures before and after it. Those could stop at 0.05 eV/Å, so either may be a shelf and no true minimum.", "top_above_the_reactants_eV": {"rev-vdW-DF2": 1.08, "r²SCAN+rVV10": 0.91, "optB88-vdW": 1.3, "RPBE": 2.37, "range": "1.46 eV, 103% of their mean size (0.39 eV without RPBE)"}, "reaction_energy_eV": {"rev-vdW-DF2": -1.84, "r²SCAN+rVV10": -2.25, "optB88-vdW": -1.78, "RPBE": -0.23, "range": "2.02 eV, 132% of their mean size (0.47 eV without RPBE)", "signs": "agree"}, "rates": {"about": "By transition-state theory, at kT/h over the highest in free energy of the top and the two sides, with no tunnelling, diffusion or count of equivalent paths. Where two fragments meet, a constant is per site, and is to be multiplied by both coverages. The adsorbate's atoms vibrate harmonically on a rigid slab, with imaginary modes and those under 50 cm⁻¹ raised to that, which understates the entropy of what is loosely bound.", "°C": [200, 300, 400], "forward": {"rev-vdW-DF2_zero_point_change_to_the_top_eV": -0.26, "rev-vdW-DF2_prefactor_over_the_top_at_300_°C_per_s": "1.9e+11", "log10_rate_constant_per_s": {"rev-vdW-DF2": [2.5, 4.1, 5.2], "r²SCAN+rVV10": [4.4, 5.6, 6.5], "optB88-vdW": [0.2, 2.2, 3.6], "RPBE": [-11.2, -7.2, -4.4], "range": [15.6, 12.8, 10.9], "range_without_RPBE": [4.2, 3.4, 2.9]}}, "backward": {"rev-vdW-DF2_zero_point_change_to_the_top_eV": -0.16, "rev-vdW-DF2_prefactor_over_the_top_at_300_°C_per_s": "1.6e+12", "log10_rate_constant_per_s": {"rev-vdW-DF2": [-17.2, -12.1, -8.5], "r²SCAN+rVV10": [-19.8, -14.2, -10.2], "optB88-vdW": [-18.8, -13.4, -9.6], "RPBE": [-13.8, -9.2, -6.0], "range": [6.0, 5.0, 4.2], "range_without_RPBE": [2.6, 2.1, 1.7]}}}, "in_rev-vdW-DF2": {"apart": {"Rh(acac)3*": "C to 1 Rh (×3); O to 1 Rh", "O*": "O to 2 Rh", "Rh(CH3C(O)CHC(CH2)O)(acac)2*": "Rh to 2 Rh; C to 1 Rh (×7); O to 1 Rh (×3)", "OH*": "O to 2 Rh"}, "along_the_path": {"before": {"eV_against_the_top_on_the_structures_mesh": -0.92, "parting_C16–H17_Å": 1.11, "forming_H17–O44_Å": 3.09, "bonded": "C to 1 Rh (×5); O to 1 Rh (×3); C to 2 Rh; H to 1 Rh; O to 2 Rh"}, "top": {"eV_against_the_top_on_the_structures_mesh": 0.0, "parting_C16–H17_Å": 1.48, "forming_H17–O44_Å": 1.45, "bonded": "C to 1 Rh (×7); H to 1 Rh; O to 1 Rh (×3); O to 2 Rh"}, "after": {"eV_against_the_top_on_the_structures_mesh": -1.25, "parting_C16–H17_Å": 2.97, "forming_H17–O44_Å": 0.98, "bonded": "C to 1 Rh (×7); O to 1 Rh (×3); O to 2 Rh"}}, "at_the_top": {"bonds_to_the_slab_Å": {"C16–Rh(s)": [2.22], "H17–Rh(s)": [1.83], "C20–Rh(s)": [2.25], "O21–Rh(s)": [2.0], "C22–Rh(s)": [2.13], "C24–Rh(s)": [2.36], "C34–Rh(s)": [2.18], "O35–Rh(s)": [2.25], "C36–Rh(s)": [2.17], "C38–Rh(s)": [2.22], "O43–Rh(s)": [2.1], "O44–Rh(s)": [1.97, 1.98]}, "own_bonds_Å": {"C2–C6": 1.51, "Rh1–O7": 2.0, "C6–O7": 1.28, "C6–C8": 1.4, "C8–C10": 1.4, "C10–C11": 1.51, "Rh1–O15": 2.0, "C10–O15": 1.28, "C16–C20": 1.51, "Rh1–O21": 2.0, "C20–O21": 1.38, "C20–C22": 1.48, "C22–C24": 1.49, "C24–C25": 1.52, "Rh1–O29": 2.02, "C24–O29": 1.31, "C30–C34": 1.51, "Rh1–O35": 2.08, "C34–O35": 1.35, "C34–C36": 1.46, "C36–C38": 1.43, "C38–C39": 1.51, "Rh1–O43": 2.05, "C38–O43": 1.39}, "bader_charge_e": -1.35, "bader_charges_e": {"Rh1": 1.41, "C2": 0.02, "C6": 0.74, "O7": -1.05, "C8": -0.05, "C10": 0.74, "C11": 0.02, "O15": -1.05, "C16": -0.2, "C20": 0.48, "O21": -0.99, "C22": -0.11, "C24": 0.62, "C25": 0.01, "O29": -1.0, "C30": 0.03, "C34": 0.53, "O35": -0.98, "C36": -0.09, "C38": 0.47, "C39": 0.03, "O43": -0.97, "O44": -0.82}, "work_function_eV": {"clean": 5.14, "with_it": 3.88}, "d_band_centre_of_the_bonded_atoms_when_clean_eV": -1.71, "largest_move_of_a_slab_atom_Å": 0.18, "wavenumbers_cm-1": "1419i 21 49 51 65 79 83 89 97 99 102 126 131 149 170 171 179 181 189 193 199 212 215 230 236 242 246 260 262 278 289 313 326 336 344 356 371 387 397 430 430 443 456 464 489 492 501 534 541 554 578 611 628 634 645 652 683 704 748 769 772 818 831 837 847 905 928 937 941 946 960 979 986 991 1000 1003 1014 1018 1019 1031 1069 1076 1130 1157 1177 1193 1237 1257 1258 1272 1287 1292 1334 1338 1346 1347 1349 1384 1400 1401 1405 1413 1414 1418 1420 1422 1423 1427 1432 1455 1511 1537 2875 2880 2883 2905 2909 2950 2952 2953 2969 2990 2994 3005 3009 3010 3017 3030 3033 3053 3054 3117", "structure_Å": "Rh1 0.00 0.00 2.50; C2 0.79 -1.86 6.26; H3 0.20 -2.77 6.09; H4 0.65 -1.52 7.29; H5 1.85 -2.13 6.10; C6 0.39 -0.80 5.26; O7 0.49 -1.18 4.04; C8 -0.04 0.46 5.71; H9 -0.05 0.61 6.79; C10 -0.43 1.55 4.92; C11 -0.80 2.85 5.57; H12 -0.85 2.77 6.66; H13 -1.77 3.20 5.18; H14 -0.05 3.61 5.30; O15 -0.50 1.57 3.64; C16 -1.23 3.48 1.31; H17 0.15 3.99 1.11; H18 -0.74 3.47 2.31; H19 -2.07 4.19 1.35; C20 -1.64 2.07 1.00; O21 -0.54 1.23 1.01; C22 -2.88 1.51 1.58; H23 -3.43 2.23 2.23; C24 -2.95 0.12 2.11; C25 -4.22 -0.24 2.88; H26 -4.47 -1.31 2.75; H27 -5.08 0.36 2.57; H28 -4.02 -0.08 3.96; O29 -1.93 -0.61 2.50; C30 4.31 0.43 2.72; H31 4.30 0.37 3.82; H32 4.40 1.49 2.43; H33 5.18 -0.11 2.33; C34 3.03 -0.16 2.17; O35 1.96 0.65 2.22; C36 2.89 -1.61 2.16; H37 3.64 -2.17 2.73; C38 1.69 -2.30 1.78; C39 1.37 -3.66 2.33; H40 0.72 -4.23 1.64; H41 0.80 -3.52 3.27; H42 2.27 -4.25 2.53; O43 0.56 -1.62 1.37; O44 1.51 4.34 1.45; Rh(s) -0.32 3.99 -0.65; Rh(s) -2.09 2.19 -1.20; Rh(s) 0.36 1.32 -0.78; Rh(s) -4.33 1.75 0.04; Rh(s) -3.72 -0.85 0.10; Rh(s) 2.72 0.47 0.11; Rh(s) 3.15 -2.23 0.10; Rh(s) 0.81 -1.34 -0.70; Rh(s) 1.62 5.76 0.09; Rh(s) 2.22 3.14 0.05"}}, "notes": ["Rh(acac)3* is taken as it lands from the gas, with no full bond from its Rh to the slab. A form with one may be much lower, and may be the one in which it lands on another face.", "Whatever has over nine atoms other than H is in a wider cell than the rest. Each energy is taken against its own cell's clean slab."], "run_times": ["a search for a fragment's poses with the learned potential PET-MAD (163 atoms): 2,488 s on 16 vCPUs (AMD EPYC).", "a search for a step's saddles with the learned potential PET-MAD (164 atoms): 3,863 s on 16 vCPUs (AMD EPYC).", "rev-vdW-DF2 search for a saddle and its ends in our DFT code, with the learned potential PET-MAD choosing the steps, 2 runs (164 atoms): 2,324 to 17,459 s each on 16 vCPUs (AMD EPYC, Intel Xeon).", "rev-vdW-DF2 relaxation of a slab in our DFT code (120 atoms): 124 s on 16 vCPUs (AMD EPYC).", "rev-vdW-DF2 single point on a slab in our DFT code, with a search for lower electronic states, 3 runs (120 to 164 atoms): 100 to 1,438 s each on 16 vCPUs (AMD EPYC, Intel Xeon).", "r²SCAN+rVV10 single point on a slab in our DFT code, with a search for lower electronic states, 2 runs (120 to 164 atoms): 256 to 375 s each on 16 vCPUs (AMD EPYC).", "optB88-vdW single point on a slab in our DFT code, with a search for lower electronic states, 2 runs (120 to 164 atoms): 78 to 249 s each on 16 vCPUs (AMD EPYC, Intel Xeon).", "RPBE single point on a slab in our DFT code, with a search for lower electronic states, 2 runs (120 to 164 atoms): 68 to 222 s each on 16 vCPUs (AMD EPYC, Intel Xeon).", "searches for saddles and their ends with a learned potential, and not DFT (164 atoms): 37 s on one shared H100.", "rev-vdW-DF2 force constants of an adsorbate by finite differences in our DFT code, 8 runs (164 atoms): 1,768 to 6,893 s each on 16 vCPUs (AMD EPYC, Intel Xeon)."]}